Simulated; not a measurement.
{"formula": "Sm2Ti2O5S2", "space_group": "I4/mmm", "property": "relaxed structure and ground state", "method": {"name": "PBEsol", "program": "our DFT code", "in_general": "The crystal is relaxed with density functional theory in our DFT code, a plane-wave PAW code, using PBEsol, a GGA functional, with spin. DFT starts from a learned potential's guess (PET-MAD or PET-OMat) where that lies near the starting structure, and from the starting structure too where the guess goes far. A few collinear magnetic orders are tried wherever a moment survives, and the relaxation keeps the starting symmetry unless such an order lowers it. All this is at 0 K, for perfectly ordered crystals, without zero-point energy, spin–orbit coupling, a Hubbard U or long-range dispersion forces.", "caveats": ["Sm's empty 4f level may really lie below the conduction band, and narrow the gap.", "Holding 4f in the core can leave false steps in formation energy against La and Lu, which keep it in the valence. We haven't measured them in PBEsol. A frozen 4f shell overstates the lanthanides' contraction. In our r²SCAN tests against measured cells, insulators' volumes were typically 2% too large with Pr or Nd and 1 to 2% too small with Dy to Tm, against 0.5% too large with Y, La or Lu.", "Our PAW files hold the 4f electrons of Sm in the core, as those of a trivalent ion, so its 4f moments and levels are left out unless a method treats that shell by name."]}, "notes": ["Sm is calculated as trivalent, with its 4f electrons held in the core, so their moment and levels are left out. Its PAW file is pslibrary's, regenerated by Quantum ESPRESSO 7.5's atomic code with an added f projector that was set by agreement with VASP.", "Holding 4f in the core can leave false steps in formation energy against La and Lu, which keep it in the valence. We haven't measured them in PBEsol. A frozen 4f shell overstates the lanthanides' contraction. In our r²SCAN tests against measured cells, insulators' volumes were typically 2% too large with Pr or Nd and 1 to 2% too small with Dy to Tm, against 0.5% too large with Y, La or Lu. Sm's empty 4f level may really lie below the conduction band, and narrow the gap."], "values": {"volume_Å3_per_atom": 15.0, "density_g_per_cm3": 5.44, "formation_energy_eV_per_atom": -2.977, "band_gap_eV": 0.74, "least_direct_gap_eV": 0.74, "magnetic_order_without_4f_moments": "none"}, "structure": {"cell": {"a": 3.8, "c": 22.849}, "sites": [["Sm", "4e", 0, 0, 0.3336], ["Ti", "4e", 0, 0, 0.0786], ["O", "2a", 0, 0, 0], ["O", "8g", 0, 0.5, 0.0981], ["S", "4e", 0, 0, 0.2047]], "relaxed_in": "PBEsol", "starting_structure": "a measured one from the Crystallography Open Database", "before_relaxation": {"space_group": "I4/mmm", "cell": {"a": 3.819, "c": 22.964}, "sites": [["Sm", "4e", 0, 0, 0.3338], ["Ti", "4e", 0, 0, 0.0781], ["O", "2a", 0, 0, 0], ["O", "8g", 0, 0.5, 0.0975], ["S", "4e", 0, 0, 0.2037]]}}, "measured": ["Measured at an unlisted temperature: a = 3.819 Å and c = 22.964 Å (C. R. Acad. Sci. Paris, T. 1, Serie II 2, 93, 1999; COD 1009075). The relaxed volume is 1.5% smaller. In the measured cell, the relaxed fractional coordinates put every atom within 0.03 Å of its measured place."], "notes_on_the_results": {"notes": ["Relaxed Sm₂Ti₂O₅S₂: space group I4/mmm, 11 atoms in the primitive cell, 15.00 Å³ per atom, 5.44 g/cm³", "Neighbours: Sm has 4 O at 2.46 Å and 5 S (4 at 2.83 and 1 at 2.95 Å). Ti has 5 O (1 at 1.79 and 4 at 1.95 Å) and 1 S at 2.88 Å [TiO₅S octahedron, uneven bonds, angles 77 to 103°]. O1 has 2 Ti at 1.79 Å (180° apart). O2 has 2 Ti at 1.95 Å (154° apart) and 2 Sm at 2.46 Å. S has 5 Sm (4 at 2.83 and 1 at 2.95 Å) and 1 Ti at 2.88 Å. The shortest Sm–Ti distance is 3.35 Å, Ti–Ti 3.59 Å and Sm–Sm 3.80 Å.", "Formation energy: −2.977 eV per atom, from rhombohedral Sm (space group R-3m), ω-Ti (space group P6/mmm; PBEsol puts this form 14 meV per atom lower than hcp Ti), O₂ molecules and orthorhombic S₈ (space group Fddd).", "Magnetism: no moments survive from a start with parallel spins. Sm's 4f moment is left out, since its 4f electrons are held in the core.", "Band gap (PBEsol): 0.74 eV, direct, at Γ. The valence bands are as high at the zone-boundary point k = (0, 0, 1), to within 0.01 eV. Here k is in the reciprocal axes of the conventional cell."]}, "run_times": {"this_calculation": ["Our DFT code, PBEsol single point, 3 runs (11 atoms): from 8 s (49 k-points, spin-polarised) to 11 s (392 k-points) on 4 vCPUs (Intel Xeon), summing to 29 s.", "Our DFT code, PBEsol relaxation (11 atoms, 128 k-points, 6 steps): 32 s on 4 vCPUs (Intel Xeon).", "Our DFT code, PBEsol single point with band energies, 2 runs (11 atoms, 128 k-points): 6 s (bands at 12 k-points) and 14 s (bands at 91 k-points) on 4 vCPUs (Intel Xeon).", "Together these used 5.4 vCPU-minutes."]}}